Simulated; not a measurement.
{"formula": "Cs4Mo5O15(P2O7)", "space_group": "C222_1", "property": "spin–orbit splittings at the band edges", "method": {"name": "r²SCAN with spin–orbit coupling", "program": "dft", "known_error": "In our tests on 11 semiconductors with no atom heavier than tellurium, r²SCAN's split-off energies were typically 5% under the measured ones (in Carrier and Wei, arXiv:cond-mat/0403409), while its gaps are usually too narrow, and its spin splittings have had only one test against measurement (Sakano et al., arXiv:1205.3005)."}, "notes": ["The bands, and so the gap, were made self-consistent with spin–orbit coupling, with no atom moved.", "Coordinates of k are in the reciprocal axes of the conventional cell.", "The remaining notes are on the crystal's structure and ground state.", "In a wide-gap oxide of Ti, V, Nb, Ta, Mo or W, the gap in r²SCAN is typically 0 to 15% below the measured edge of absorption, by our tests."], "structure": {"cell": {"a": 6.647, "b": 20.632, "c": 18.078}, "sites": [["Cs", "4a", 0.0268, 0, 0], ["Cs", "4b", 0, 0.0892, 0.25], ["Cs", "8c", 0.0167, 0.269, 0.9028], ["Mo", "4b", 0, 0.2714, 0.25], ["Mo", "8c", 0.0095, 0.4773, 0.6468], ["Mo", "8c", 0.0589, 0.3645, 0.0968], ["P", "8c", 0.219, 0.0886, 0.7633], ["O", "4b", 0, 0.5421, 0.25], ["O", "4b", 0, 0.8812, 0.25], ["O", "8c", 0.037, 0.4512, 0.4192], ["O", "8c", 0.1208, 0.3224, 0.4515], ["O", "8c", 0.1467, 0.2976, 0.1641], ["O", "8c", 0.1687, 0.3564, 0.302], ["O", "8c", 0.1745, 0.4208, 0.6133], ["O", "8c", 0.1765, 0.2193, 0.2859], ["O", "8c", 0.1898, 0.4273, 0.1875], ["O", "8c", 0.2022, 0.0292, 0.8109], ["O", "8c", 0.2193, 0.4468, 0.8795], ["O", "8c", 0.2336, 0.1379, 0.5409]], "relaxed_in": "r²SCAN", "starting_structure": "a measured one from the Crystallography Open Database"}, "values": {"r²SCAN_gap_without_the_coupling_eV": 3.67, "r²SCAN_gap_with_the_coupling_eV": 3.67, "valence_top_at": "Γ", "conduction_bottom_at": "zone-boundary point k = (0, 1, 0)", "valence_spin_splitting_meV": 0, "valence_spin_splitting_coefficient_α_eV_Å": "under 0.05", "conduction_spin_splitting_meV": 0, "conduction_spin_splitting_coefficient_α_eV_Å": "under 0.05"}, "ground_state": {"method": "r²SCAN", "program": "dft", "energy_above_hull_meV_per_atom": 0, "magnetic_order": "none"}, "notes_on_the_results": {"notes": ["Without the coupling, neither edge is a threefold level that lies clear of the other bands, so no split-off energy is given.", "Spins at the valence edge: the band's two branches lie within 1 meV of each other. Near Γ they have no splitting that is linear in k, or one with a coefficient under 0.05 eV Å.", "Spins at the conduction edge: the band's two branches lie within 1 meV of each other. Near the zone-boundary point k = (0, 1, 0) they have no splitting that is linear in k, or one with a coefficient under 0.05 eV Å. The fit gives about 0.011, which is too small to be resolved here."]}, "run_times": {"this_property": ["r²SCAN+SOC single point with band energies (66 atoms, 12 k-points, with a search for the band edges over many further k-points): 22 min on 16 vCPUs (Intel Xeon)."]}}